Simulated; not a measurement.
{"formula": "Ir7Sn4B3", "space_group": "P6_3/m", "property": "electric field gradients and quadrupole couplings", "method": {"name": "r²SCAN", "program": "dft", "known_error": "These runs use's own PAW data, which differ from the ground state's."}, "notes": ["The gradients are for atoms at rest. Vzz is the tensor's principal value of largest size. A coupling is the size of eQVzz/h, for the isotope's tabulated quadrupole moment Q (Stone, IAEA, INDC(NDS)-0833, 2021). A site's number counts its element's sites in the structure's order.", "Spin–orbit coupling is left out, which can move the gradients at and beside Ir and Sn. In our tests it moved some heavy elements' by next to nothing, and Bi's in Bi₂Se₃ by over half."], "caution": "Some of these results are doubtful; see the notes after them.", "structure": {"cell": {"a": 9.301, "c": 5.653}, "sites": [["Ir", "2b", 0, 0, 0], ["Ir", "12i", 0.1242, 0.3552, 0.0009], ["Sn", "2c", "1/3", "2/3", 0.25], ["Sn", "6h", 0.5017, 0.0916, 0.25], ["B", "6h", 0.0371, 0.8268, 0.25]], "relaxed_in": "r²SCAN", "starting_structure": "a measured one from the Crystallography Open Database"}, "values": {"sites": {"Ir1": {"Vzz_1e21_V_per_m2": -14.9, "asymmetry": 0.0, "Vzz_axis": "along c", "isotope": "191Ir", "quadrupole_coupling_size_MHz": 294, "highest_NQR_line_MHz": 147}, "Ir2": {"Vzz_1e21_V_per_m2": -13.5, "asymmetry": 0.58, "Vzz_axis": "at 41° to its shortest bond (to B)", "isotope": "191Ir", "quadrupole_coupling_size_MHz": 266, "highest_NQR_line_MHz": 140}, "Sn1": {"Vzz_1e21_V_per_m2": 13.3, "asymmetry": 0.0}, "Sn2": {"Vzz_1e21_V_per_m2": -20.4, "asymmetry": 0.61}, "B": {"Vzz_1e21_V_per_m2": 0.75, "asymmetry": 0.03, "isotope": "11B", "quadrupole_coupling_size_MHz": 0.74, "highest_NQR_line_MHz": 0.37}}}, "ground_state": {"method": "r²SCAN", "program": "dft", "energy_above_hull_meV_per_atom": 0, "magnetic_order": "none"}, "notes_on_the_results": {"notes": ["By Löwdin's projections in the DFT code, Ir1's d orbitals hold 7.77 electrons, and dxy + dx²−y² − (dxz + dyz)/2 − dz² is +0.06, with z along the axis of Vzz; Ir2's d orbitals hold 8.04 electrons, and dxy + dx²−y² − (dxz + dyz)/2 − dz² is +0.14, with z along the axis of Vzz. These counts move charge from anions to cations, so they compare only between sites with like neighbours, and to about 0.03 electron. A positive imbalance makes Vzz more positive, but uneven p orbitals, which aren't counted, often outweigh it.", "The gradient at Ir1 and Ir2 is less sure than the known error says.", "At Sn1, Sn2 and B, a coarser mesh of k-points may change the gradient by up to a quarter, or by 0.04 × 10²¹ V/m² where it is small."]}, "run_times": {"this_property": ["r²SCAN single point with electric field gradients (28 atoms, 324 k-points): 2.2 min on 4 vCPUs (Intel Xeon).", "r²SCAN single point with electric field gradients on a coarser k-mesh as a check (28 atoms, 200 k-points): 76 s on 4 vCPUs (Intel Xeon).", "r²SCAN single point (28 atoms, 243 k-points): 29 s on 16 vCPUs (AMD EPYC).", "Together these used 21 vCPU-minutes."]}}